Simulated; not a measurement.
{"material": "amorphous Hf₅₅Al₃₃Si₁₂ oxide", "family": "amorphous high-κ oxides", "design": {"base": "Hf", "second": "Si", "second_percent": 12, "third": "Al", "third_percent": 33, "fourth": null, "fourth_percent": 0, "nitrogen": 0}, "nominal_atomic_percent": {"Al": 11.64, "Hf": 19.4, "O": 64.73, "Si": 4.23}, "method": "One cell of this glass, which learned potentials quenched from the melt and DFT then relaxed. One cell's values scatter about the glass's. Springs kept the hot anions from pairing. So fast a quench leaves more disorder than a real glass has, and the composition may really crystallise or unmix. VASP then calculated the cells in r²SCAN+rVV10 at one k-point, without spin. A cell counts as relaxed if no force is over 0.15 eV/Å. A learned potential proposes how the ions follow a strain or a field, and directions in which it slides are pinned. That can leave one cell's modulus a fifth too high. The moduli are Voigt's averages, an upper bound. Neighbours are counted within 1.32 times the cation's usual distance to its three nearest anions, and their means are over the cations. The mean bond length averages each kind of bond's median. The formation energy is from the elements' crystals and molecules, whose runs had their own cutoff and k-meshes, with no correction. The electrons' responses are plain r²SCAN's. The spectrum is of independent electrons on a finer mesh, with the empty bands raised by HSE06's shift. Tauc's line is fitted where α is 30,000 to 200,000 per cm, and no gap is given where it ends well below the cells' lowest transitions. The index is at 633 nm, from ε∞ in a finite field, with that spectrum's dispersion.", "check_against_measurements": {"summary": "Against measurements on dense films and bulk glasses of oxides and oxynitrides, this method's mean error, and its root-mean-square error in a change, were: density 1% low and 5% (45 cases); Young's modulus 18% low and 21% (29 cases); index 1% high and 3% (34 cases); dielectric constant κ 3% low and 37% (76 cases); Tauc gap 13% low and 23% (31 cases, and 1 with no value). Over amorphous materials of all sorts, they were 1% high and 2% for 50 bond lengths, and 1% high and 13% for 53 coordination numbers. No formation energy or thermal conductivity was compared.", "properties": {"density": {"bar": "met", "least_change_taken_as_resolved": "12%"}, "Young's modulus": {"bar": "missed, with an error in a change of 21% (23% among films), against a bar of 11% and 64% for predicting no change", "least_change_taken_as_resolved": "26%"}, "refractive index": {"bar": "missed, with an error in a change of 4.1% among films, against a bar of 3.5% and 19% for predicting no change", "least_change_taken_as_resolved": "7%"}, "dielectric constant κ": {"bar": "missed, with an error in a change of 37% (45% among films), against a bar of 15% and 90% for predicting no change", "least_change_taken_as_resolved": "57%"}, "Tauc gap": {"bar": "missed, with an error in a change of 23%, against a bar of 9% and 39% for predicting no change", "least_change_taken_as_resolved": "26%"}, "mean bond length": {"bar": "missed, with an error in a change of 2.7% among films, against a bar of 2% and 22% for predicting no change", "least_change_taken_as_resolved": "4%"}, "mean coordination number": {"bar": "missed, with an error in a change of 13% (15% among films), against a bar of 10% and 69% for predicting no change", "least_change_taken_as_resolved": "17%"}}}, "atoms_in_the_cell": {"Al": 12, "Hf": 20, "O": 66, "Si": 4}, "density_g_per_cm3": 7.069, "youngs_modulus_gpa": 159.42, "mean_coordination": 5.472, "mean_bond_length_angstrom": 1.977, "formation_energy_ev_per_atom": -3.467, "static_dielectric_constant": 13.932, "refractive_index": 1.934, "tauc_gap_ev": 5.699, "bulk_modulus_gpa": 135.828, "shear_modulus_gpa": 61.109, "electronic_dielectric_constant": 3.65, "hse06_gap_between_levels_at_gamma_ev": 5.224, "failures": [], "structure_from_the_learned_potential": {"cubic_cell_side_angstrom": 10.609, "positions_angstrom": {"Al": [[9.369, 5.061, 8.347], [9.382, 6.435, 5.425], [9.951, 9.196, 0.399], [2.687, 1.059, 5.399], [7.338, 6.958, 3.3], [0.594, 7.023, 7.119], [6.818, 7.792, 6.237], [0.496, 7.585, 2.989], [4.327, 7.408, 2.919], [3.611, 10.008, 2.261], [8.453, 2.383, 2.875], [7.421, 10.198, 2.472]], "Hf": [[5.444, 10.242, 5.3], [2.039, 1.077, 0.419], [9.134, 10.039, 6.69], [0.971, 2.643, 7.779], [5.727, 2.519, 4.046], [1.181, 6.3, 10.373], [3.884, 0.396, 8.199], [6.663, 9.448, 9.505], [8.988, 2.958, 5.843], [4.501, 5.4, 5.104], [10.012, 4.94, 2.313], [0.194, 10.452, 3.353], [6.489, 4.46, 7.566], [3.74, 3.831, 9.363], [9.436, 2.076, 10.276], [3.086, 4.21, 1.959], [2.906, 8.244, 5.409], [4.717, 7.23, 8.003], [5.768, 1.759, 0.59], [7.873, 6.546, 0.141]], "O": [[0.67, 8.343, 10.073], [7.444, 2.179, 9.831], [2.874, 4.274, 5.46], [8.802, 5.003, 6.592], [7.29, 9.505, 5.859], [3.178, 6.694, 4.046], [2.194, 4.083, 8.162], [2.037, 2.577, 1.65], [7.783, 6.961, 4.996], [10.232, 8.791, 2.072], [4.988, 5.339, 8.755], [4.076, 9.142, 3.771], [1.373, 1.051, 4.326], [7.782, 5.374, 9.073], [0.714, 5.996, 5.682], [9.822, 5.718, 0.263], [5.593, 0.848, 6.977], [5.657, 6.571, 3.677], [4.571, 3.473, 0.661], [5.79, 3.847, 5.638], [5.452, 2.931, 8.431], [6.77, 2.527, 2.199], [6.2, 0.292, 3.56], [1.104, 6.455, 1.771], [4.691, 9.157, 8.733], [2.268, 10.217, 9.301], [0.43, 3.5, 5.886], [4.165, 0.744, 1.308], [7.552, 2.669, 7.299], [2.318, 4.721, 0.075], [7.674, 2.133, 4.605], [7.716, 0.147, 8.291], [1.326, 8.601, 4.149], [9.687, 7.75, 6.621], [6.813, 7.948, 8.04], [8.465, 8.42, 10.354], [9.412, 3.093, 1.368], [1.905, 10.278, 1.927], [4.127, 8.513, 1.407], [3.348, 6.637, 6.632], [6.873, 10.513, 0.79], [9.24, 3.77, 3.791], [3.367, 1.827, 9.588], [5.61, 0.684, 9.384], [1.236, 4.501, 3.423], [3.345, 10.12, 6.149], [7.377, 8.479, 2.539], [9.819, 9.912, 4.908], [0.802, 1.999, 9.682], [4.107, 6.134, 1.532], [5.902, 6.139, 6.561], [5.886, 7.36, 10.47], [4.497, 4.019, 3.395], [7.931, 5.811, 2.01], [0.213, 6.06, 8.511], [10.208, 0.308, 0.342], [9.876, 6.497, 3.667], [9.854, 1.388, 6.696], [9.782, 3.424, 8.667], [3.245, 7.12, 9.784], [10.379, 9.916, 8.28], [8.928, 0.657, 2.719], [4.224, 1.379, 4.637], [5.061, 8.33, 5.996], [2.489, 1.565, 7.062], [1.692, 8.329, 7.5]], "Si": [[1.121, 9.253, 8.749], [4.326, 7.249, 0.376], [1.367, 4.563, 5.062], [6.662, 1.576, 8.265]]}}, "structure_relaxed_by_dft": {"cubic_cell_side_angstrom": 10.594, "positions_angstrom": {"Al": [[9.339, 5.051, 8.341], [9.369, 6.432, 5.418], [9.939, 9.174, 0.398], [2.679, 1.068, 5.396], [7.323, 6.943, 3.29], [0.591, 7.009, 7.12], [6.802, 7.774, 6.226], [0.51, 7.558, 2.989], [4.313, 7.404, 2.916], [3.626, 10.006, 2.267], [8.434, 2.376, 2.867], [7.405, 10.179, 2.452]], "Hf": [[5.436, 10.223, 5.288], [2.052, 1.073, 0.425], [9.117, 10.014, 6.68], [0.958, 2.631, 7.762], [5.715, 2.517, 4.034], [1.179, 6.289, 10.346], [3.891, 0.403, 8.185], [6.655, 9.432, 9.503], [8.968, 2.956, 5.828], [4.5, 5.392, 5.089], [9.99, 4.925, 2.306], [0.193, 10.432, 3.341], [6.474, 4.451, 7.56], [3.718, 3.83, 9.359], [9.436, 2.069, 10.258], [3.06, 4.23, 1.973], [2.892, 8.232, 5.405], [4.708, 7.225, 7.988], [5.748, 1.791, 0.562], [7.862, 6.529, 0.151]], "O": [[0.683, 8.331, 10.065], [7.444, 2.176, 9.821], [2.877, 4.254, 5.453], [8.788, 5.002, 6.584], [7.275, 9.485, 5.844], [3.159, 6.68, 4.031], [2.171, 4.087, 8.154], [2.033, 2.585, 1.642], [7.771, 6.953, 4.983], [10.229, 8.759, 2.066], [4.965, 5.325, 8.73], [4.069, 9.125, 3.771], [1.35, 1.058, 4.338], [7.758, 5.366, 9.063], [0.724, 6.0, 5.68], [9.799, 5.715, 0.269], [5.596, 0.848, 6.958], [5.644, 6.565, 3.674], [4.562, 3.49, 0.67], [5.782, 3.835, 5.632], [5.443, 2.918, 8.439], [6.76, 2.529, 2.181], [6.18, 0.282, 3.536], [1.108, 6.431, 1.762], [4.686, 9.145, 8.733], [2.284, 10.206, 9.289], [0.419, 3.509, 5.889], [4.166, 0.75, 1.3], [7.54, 2.671, 7.29], [2.316, 4.716, 0.077], [7.655, 2.117, 4.597], [7.718, 0.144, 8.275], [1.319, 8.598, 4.141], [9.673, 7.75, 6.617], [6.803, 7.935, 8.025], [8.462, 8.399, 10.325], [9.403, 3.085, 1.366], [1.916, 10.264, 1.94], [4.13, 8.513, 1.404], [3.347, 6.619, 6.606], [6.86, 10.496, 0.775], [9.224, 3.752, 3.787], [3.391, 1.824, 9.593], [5.614, 0.676, 9.363], [1.229, 4.496, 3.425], [3.337, 10.112, 6.144], [7.366, 8.455, 2.507], [9.789, 9.893, 4.891], [0.814, 1.991, 9.665], [4.09, 6.137, 1.531], [5.901, 6.129, 6.55], [5.876, 7.343, 10.447], [4.492, 4.018, 3.386], [7.919, 5.79, 2.021], [0.192, 6.05, 8.508], [10.205, 0.301, 0.349], [9.869, 6.479, 3.672], [9.838, 1.388, 6.685], [9.76, 3.418, 8.66], [3.232, 7.115, 9.765], [10.386, 9.915, 8.26], [8.904, 0.65, 2.702], [4.215, 1.369, 4.628], [5.044, 8.315, 5.991], [2.501, 1.575, 7.061], [1.702, 8.306, 7.497]], "Si": [[1.135, 9.241, 8.743], [4.315, 7.249, 0.372], [1.369, 4.56, 5.064], [6.662, 1.57, 8.251]]}}, "run_times": ["melt and quench on the learned potential PET-MAD-S 1.6 (with VASP's single points, to correct its pressure), 6 runs (97 to 102 atoms): 2,794 to 6,369 s each on 4 vCPUs (AMD EPYC, Intel Xeon).", "r²SCAN+rVV10 relaxation in VASP, 6 runs (97 to 102 atoms): 291 to 1,040 s each on 16 vCPUs (AMD EPYC, Intel Xeon).", "r²SCAN response to a field in VASP, 4 runs (99 to 102 atoms): 579 to 2,015 s each on 16 vCPUs (AMD EPYC, Intel Xeon).", "r²SCAN+rVV10 force constants in VASP, 4 runs (99 to 102 atoms): 578 to 918 s each on 16 vCPUs (AMD EPYC, Intel Xeon).", "r²SCAN+rVV10 elastic constants in VASP, 6 runs (97 to 102 atoms): 773 to 1,188 s each on 16 vCPUs (AMD EPYC, Intel Xeon).", "HSE06 levels in VASP, 4 runs (99 to 102 atoms): 214 to 366 s each on 16 vCPUs (AMD EPYC, Intel Xeon).", "r²SCAN optical spectrum in VASP, 4 runs (99 to 102 atoms): 369 to 752 s each on 16 vCPUs (AMD EPYC, Intel Xeon)."]}